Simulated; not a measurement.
{"series": "on hydroxylated monoclinic ZrO₂(-111), with 4.5 bridging OH per nm²: TiL₄ binds at O–H and loses L as HL", "what_changes": "the ligand L", "about": "These values are gathered from the members' own records, and the series may have further members that aren't given here. A pair of members is compared in the methods that have both. The methods disagree on it if two put it in opposite orders, each by more than any stated margin, and it's otherwise too close to tell if one is within that margin. Signs are counted likewise. A percentage is null where the mean size is within the margin. Agreement between methods doesn't show that they're right.", "quantities": [{"quantity": "the barrier from the lowest earlier minimum on the surface to the saddle, in eV", "methods_and_checks": ["Plane-wave PAW DFT on slabs in the DFT code, with no zero-point terms. A learned potential proposed the structures, r²SCAN+rVV10 converged them, and any other method is a single point on those. This sort of step missed our check against measurements. Against 4 measured apparent activation energies, of silanes with silica's OH and of water with Al–CH₃, with zero-point terms added, r²SCAN+rVV10 was off by 0.27 eV on average (31% of their mean size), and too low in 2. On the same structures the error was 0.26 eV (30%) in HSE06-D3(BJ), 0.28 eV (33%) in rev-vdW-DF2, 0.48 eV (56%) in RPBE. Of 5 differences over 0.3 eV between those cases, r²SCAN+rVV10 had the right sign in 3, and was off by 0.45 eV (55%) on average. One reference was measured in supercritical CO₂, and one is our slope through two measured rates. No barrier of a metal precursor, or on a nitride, was checked. As a rough test of energies, one molecule's ligand exchanges in r²SCAN+rVV10 released this share of a whole cycle's measured heat, which includes the film's condensation: 72% for Al₂O₃. RPBE has no dispersion term, so can put a state that dispersion binds, as it does a large adsorbed molecule, far too high. The methods' agreement is therefore also counted without it."], "members": [{"member": "Cl", "r²SCAN+rVV10": 0.84, "HSE06-D3(BJ)": 0.83, "rev-vdW-DF2": 0.71, "RPBE": 0.46, "ωB97M-V": 1.01}, {"member": "NMe₂", "r²SCAN+rVV10": 0.19, "HSE06-D3(BJ)": 0.22, "rev-vdW-DF2": 0.16, "RPBE": 0.26, "ωB97M-V": 0.31}], "agreement": {"margin": 0.03, "all methods but RPBE": {"on_each_member's_sign": {"agree": 2, "disagree": 0}, "on_each_pair's_order": {"agree": 1, "disagree": 0}}, "all methods": {"on_each_member's_sign": {"agree": 2, "disagree": 0}, "on_each_pair's_order": {"agree": 1, "disagree": 0}}, "HSE06-D3(BJ) against r²SCAN+rVV10": {"on_each_member's_sign": {"agree": 2, "disagree": 0}, "on_each_pair's_order": {"agree": 1, "disagree": 0}, "mean_difference": 0.01, "mean_absolute_difference_as_percent_of_the_mean_size": 3.9, "mean_absolute_difference_in_changes_between_members_as_percent_of_their_mean_size": 6.2}, "rev-vdW-DF2 against r²SCAN+rVV10": {"on_each_member's_sign": {"agree": 2, "disagree": 0}, "on_each_pair's_order": {"agree": 1, "disagree": 0}, "mean_difference": -0.08, "mean_absolute_difference_as_percent_of_the_mean_size": 15.5, "mean_absolute_difference_in_changes_between_members_as_percent_of_their_mean_size": 15.4}, "ωB97M-V against r²SCAN+rVV10": {"on_each_member's_sign": {"agree": 2, "disagree": 0}, "on_each_pair's_order": {"agree": 1, "disagree": 0}, "mean_difference": 0.145, "mean_absolute_difference_as_percent_of_the_mean_size": 28.2, "mean_absolute_difference_in_changes_between_members_as_percent_of_their_mean_size": 7.7}, "RPBE against r²SCAN+rVV10": {"on_each_member's_sign": {"agree": 2, "disagree": 0}, "on_each_pair's_order": {"agree": 1, "disagree": 0}, "mean_difference": -0.155, "mean_absolute_difference_as_percent_of_the_mean_size": 43.7, "mean_absolute_difference_in_changes_between_members_as_percent_of_their_mean_size": 69.2}}}, {"quantity": "the largest rise on the whole way from the reactants to the products, any desorption included, in eV", "methods_and_checks": ["Plane-wave PAW DFT on slabs in the DFT code, with no zero-point terms. A learned potential proposed the structures, r²SCAN+rVV10 converged them, and any other method is a single point on those. This sort of step missed our check against measurements. Against 4 measured apparent activation energies, of silanes with silica's OH and of water with Al–CH₃, with zero-point terms added, r²SCAN+rVV10 was off by 0.27 eV on average (31% of their mean size), and too low in 2. On the same structures the error was 0.26 eV (30%) in HSE06-D3(BJ), 0.28 eV (33%) in rev-vdW-DF2, 0.48 eV (56%) in RPBE. Of 5 differences over 0.3 eV between those cases, r²SCAN+rVV10 had the right sign in 3, and was off by 0.45 eV (55%) on average. One reference was measured in supercritical CO₂, and one is our slope through two measured rates. No barrier of a metal precursor, or on a nitride, was checked. As a rough test of energies, one molecule's ligand exchanges in r²SCAN+rVV10 released this share of a whole cycle's measured heat, which includes the film's condensation: 72% for Al₂O₃. RPBE has no dispersion term, so can put a state that dispersion binds, as it does a large adsorbed molecule, far too high. The methods' agreement is therefore also counted without it."], "members": [{"member": "Cl", "r²SCAN+rVV10": 0.93, "HSE06-D3(BJ)": 0.9, "rev-vdW-DF2": 0.75, "RPBE": 0.46, "ωB97M-V": 1.01}, {"member": "NMe₂", "r²SCAN+rVV10": 0.19, "HSE06-D3(BJ)": 0.22, "rev-vdW-DF2": 0.16, "RPBE": 2.05, "ωB97M-V": 0.31}], "agreement": {"margin": 0.03, "all methods but RPBE": {"on_each_member's_sign": {"agree": 2, "disagree": 0}, "on_each_pair's_order": {"agree": 1, "disagree": 0}}, "all methods": {"on_each_member's_sign": {"agree": 2, "disagree": 0}, "on_each_pair's_order": {"agree": 0, "disagree": 1}}, "HSE06-D3(BJ) against r²SCAN+rVV10": {"on_each_member's_sign": {"agree": 2, "disagree": 0}, "on_each_pair's_order": {"agree": 1, "disagree": 0}, "mean_difference": 0.0, "mean_absolute_difference_as_percent_of_the_mean_size": 5.4, "mean_absolute_difference_in_changes_between_members_as_percent_of_their_mean_size": 8.1}, "rev-vdW-DF2 against r²SCAN+rVV10": {"on_each_member's_sign": {"agree": 2, "disagree": 0}, "on_each_pair's_order": {"agree": 1, "disagree": 0}, "mean_difference": -0.105, "mean_absolute_difference_as_percent_of_the_mean_size": 18.8, "mean_absolute_difference_in_changes_between_members_as_percent_of_their_mean_size": 20.3}, "ωB97M-V against r²SCAN+rVV10": {"on_each_member's_sign": {"agree": 2, "disagree": 0}, "on_each_pair's_order": {"agree": 1, "disagree": 0}, "mean_difference": 0.1, "mean_absolute_difference_as_percent_of_the_mean_size": 17.9, "mean_absolute_difference_in_changes_between_members_as_percent_of_their_mean_size": 5.4}, "RPBE against r²SCAN+rVV10": {"on_each_member's_sign": {"agree": 2, "disagree": 0}, "on_each_pair's_order": {"agree": 0, "disagree": 1}, "mean_difference": 0.695, "mean_absolute_difference_as_percent_of_the_mean_size": 208.0, "mean_absolute_difference_in_changes_between_members_as_percent_of_their_mean_size": 314.9}}}, {"quantity": "the saddle's energy from the gas, in eV", "methods_and_checks": ["Plane-wave PAW DFT on slabs in the DFT code, with no zero-point terms. A learned potential proposed the structures, r²SCAN+rVV10 converged them, and any other method is a single point on those. This sort of step missed our check against measurements. Against 4 measured apparent activation energies, of silanes with silica's OH and of water with Al–CH₃, with zero-point terms added, r²SCAN+rVV10 was off by 0.27 eV on average (31% of their mean size), and too low in 2. On the same structures the error was 0.26 eV (30%) in HSE06-D3(BJ), 0.28 eV (33%) in rev-vdW-DF2, 0.48 eV (56%) in RPBE. Of 5 differences over 0.3 eV between those cases, r²SCAN+rVV10 had the right sign in 3, and was off by 0.45 eV (55%) on average. One reference was measured in supercritical CO₂, and one is our slope through two measured rates. No barrier of a metal precursor, or on a nitride, was checked. As a rough test of energies, one molecule's ligand exchanges in r²SCAN+rVV10 released this share of a whole cycle's measured heat, which includes the film's condensation: 72% for Al₂O₃. RPBE has no dispersion term, so can put a state that dispersion binds, as it does a large adsorbed molecule, far too high. The methods' agreement is therefore also counted without it."], "members": [{"member": "Cl", "r²SCAN+rVV10": -2.03, "HSE06-D3(BJ)": -2.49, "rev-vdW-DF2": -1.66, "RPBE": -0.29, "ωB97M-V": -2.02}, {"member": "NMe₂", "r²SCAN+rVV10": -1.55, "HSE06-D3(BJ)": -1.75, "rev-vdW-DF2": -1.1, "RPBE": 2.05, "ωB97M-V": -1.51}], "agreement": {"margin": 0.03, "all methods but RPBE": {"on_each_member's_sign": {"agree": 2, "disagree": 0}, "on_each_pair's_order": {"agree": 1, "disagree": 0}}, "all methods": {"on_each_member's_sign": {"agree": 1, "disagree": 1}, "on_each_pair's_order": {"agree": 1, "disagree": 0}}, "HSE06-D3(BJ) against r²SCAN+rVV10": {"on_each_member's_sign": {"agree": 2, "disagree": 0}, "on_each_pair's_order": {"agree": 1, "disagree": 0}, "mean_difference": -0.33, "mean_absolute_difference_as_percent_of_the_mean_size": 18.4, "mean_absolute_difference_in_changes_between_members_as_percent_of_their_mean_size": 54.2}, "rev-vdW-DF2 against r²SCAN+rVV10": {"on_each_member's_sign": {"agree": 2, "disagree": 0}, "on_each_pair's_order": {"agree": 1, "disagree": 0}, "mean_difference": 0.41, "mean_absolute_difference_as_percent_of_the_mean_size": 22.9, "mean_absolute_difference_in_changes_between_members_as_percent_of_their_mean_size": 16.7}, "ωB97M-V against r²SCAN+rVV10": {"on_each_member's_sign": {"agree": 2, "disagree": 0}, "on_each_pair's_order": {"agree": 1, "disagree": 0}, "mean_difference": 0.025, "mean_absolute_difference_as_percent_of_the_mean_size": 1.4, "mean_absolute_difference_in_changes_between_members_as_percent_of_their_mean_size": 6.3}, "RPBE against r²SCAN+rVV10": {"on_each_member's_sign": {"agree": 1, "disagree": 1}, "on_each_pair's_order": {"agree": 1, "disagree": 0}, "mean_difference": 2.67, "mean_absolute_difference_as_percent_of_the_mean_size": 149.2, "mean_absolute_difference_in_changes_between_members_as_percent_of_their_mean_size": 387.5}}}, {"quantity": "the adsorption energy, in eV", "methods_and_checks": ["Plane-wave PAW DFT on slabs in the DFT code, with no zero-point terms. A learned potential proposed the structures, r²SCAN+rVV10 converged them, and any other method is a single point on those. This sort of step missed our check against measurements. Against 4 measured apparent activation energies, of silanes with silica's OH and of water with Al–CH₃, with zero-point terms added, r²SCAN+rVV10 was off by 0.27 eV on average (31% of their mean size), and too low in 2. On the same structures the error was 0.26 eV (30%) in HSE06-D3(BJ), 0.28 eV (33%) in rev-vdW-DF2, 0.48 eV (56%) in RPBE. Of 5 differences over 0.3 eV between those cases, r²SCAN+rVV10 had the right sign in 3, and was off by 0.45 eV (55%) on average. One reference was measured in supercritical CO₂, and one is our slope through two measured rates. No barrier of a metal precursor, or on a nitride, was checked. As a rough test of energies, one molecule's ligand exchanges in r²SCAN+rVV10 released this share of a whole cycle's measured heat, which includes the film's condensation: 72% for Al₂O₃. RPBE has no dispersion term, so can put a state that dispersion binds, as it does a large adsorbed molecule, far too high. The methods' agreement is therefore also counted without it."], "members": [{"member": "Cl", "note": "In its adsorbed state a bond of the surface's own has already changed.", "r²SCAN+rVV10": -2.87, "HSE06-D3(BJ)": -3.32, "rev-vdW-DF2": -2.38, "RPBE": -0.74, "ωB97M-V": -3.03}, {"member": "NMe₂", "note": "In its adsorbed state a bond of the surface's own has already changed.", "r²SCAN+rVV10": -1.74, "HSE06-D3(BJ)": -1.97, "rev-vdW-DF2": -1.26, "RPBE": 1.79, "ωB97M-V": -1.82}], "agreement": {"margin": 0.03, "all methods but RPBE": {"on_each_member's_sign": {"agree": 2, "disagree": 0}, "on_each_pair's_order": {"agree": 1, "disagree": 0}}, "all methods": {"on_each_member's_sign": {"agree": 1, "disagree": 1}, "on_each_pair's_order": {"agree": 1, "disagree": 0}}, "HSE06-D3(BJ) against r²SCAN+rVV10": {"on_each_member's_sign": {"agree": 2, "disagree": 0}, "on_each_pair's_order": {"agree": 1, "disagree": 0}, "mean_difference": -0.34, "mean_absolute_difference_as_percent_of_the_mean_size": 14.8, "mean_absolute_difference_in_changes_between_members_as_percent_of_their_mean_size": 19.5}, "rev-vdW-DF2 against r²SCAN+rVV10": {"on_each_member's_sign": {"agree": 2, "disagree": 0}, "on_each_pair's_order": {"agree": 1, "disagree": 0}, "mean_difference": 0.485, "mean_absolute_difference_as_percent_of_the_mean_size": 21.0, "mean_absolute_difference_in_changes_between_members_as_percent_of_their_mean_size": 0.9}, "ωB97M-V against r²SCAN+rVV10": {"on_each_member's_sign": {"agree": 2, "disagree": 0}, "on_each_pair's_order": {"agree": 1, "disagree": 0}, "mean_difference": -0.12, "mean_absolute_difference_as_percent_of_the_mean_size": 5.2, "mean_absolute_difference_in_changes_between_members_as_percent_of_their_mean_size": 7.1}, "RPBE against r²SCAN+rVV10": {"on_each_member's_sign": {"agree": 1, "disagree": 1}, "on_each_pair's_order": {"agree": 1, "disagree": 0}, "mean_difference": 2.83, "mean_absolute_difference_as_percent_of_the_mean_size": 122.8, "mean_absolute_difference_in_changes_between_members_as_percent_of_their_mean_size": 123.9}}}, {"quantity": "the reaction energy, in eV", "methods_and_checks": ["Plane-wave PAW DFT on slabs in the DFT code, with no zero-point terms. A learned potential proposed the structures, r²SCAN+rVV10 converged them, and any other method is a single point on those. This sort of step missed our check against measurements. Against 4 measured apparent activation energies, of silanes with silica's OH and of water with Al–CH₃, with zero-point terms added, r²SCAN+rVV10 was off by 0.27 eV on average (31% of their mean size), and too low in 2. On the same structures the error was 0.26 eV (30%) in HSE06-D3(BJ), 0.28 eV (33%) in rev-vdW-DF2, 0.48 eV (56%) in RPBE. Of 5 differences over 0.3 eV between those cases, r²SCAN+rVV10 had the right sign in 3, and was off by 0.45 eV (55%) on average. One reference was measured in supercritical CO₂, and one is our slope through two measured rates. No barrier of a metal precursor, or on a nitride, was checked. As a rough test of energies, one molecule's ligand exchanges in r²SCAN+rVV10 released this share of a whole cycle's measured heat, which includes the film's condensation: 72% for Al₂O₃. RPBE has no dispersion term, so can put a state that dispersion binds, as it does a large adsorbed molecule, far too high. The methods' agreement is therefore also counted without it."], "members": [{"member": "Cl", "r²SCAN+rVV10": -1.94, "HSE06-D3(BJ)": -2.42, "rev-vdW-DF2": -1.63, "RPBE": -0.67, "ωB97M-V": -2.17}, {"member": "NMe₂", "r²SCAN+rVV10": -2.95, "HSE06-D3(BJ)": -3.28, "rev-vdW-DF2": -2.51, "RPBE": -0.68, "ωB97M-V": -3.12}], "agreement": {"margin": 0.03, "all methods but RPBE": {"on_each_member's_sign": {"agree": 2, "disagree": 0}, "on_each_pair's_order": {"agree": 1, "disagree": 0}}, "all methods": {"on_each_member's_sign": {"agree": 2, "disagree": 0}, "on_each_pair's_order": {"agree": 0, "disagree": 0, "too_close_to_tell": 1}}, "HSE06-D3(BJ) against r²SCAN+rVV10": {"on_each_member's_sign": {"agree": 2, "disagree": 0}, "on_each_pair's_order": {"agree": 1, "disagree": 0}, "mean_difference": -0.405, "mean_absolute_difference_as_percent_of_the_mean_size": 16.6, "mean_absolute_difference_in_changes_between_members_as_percent_of_their_mean_size": 14.9}, "rev-vdW-DF2 against r²SCAN+rVV10": {"on_each_member's_sign": {"agree": 2, "disagree": 0}, "on_each_pair's_order": {"agree": 1, "disagree": 0}, "mean_difference": 0.375, "mean_absolute_difference_as_percent_of_the_mean_size": 15.3, "mean_absolute_difference_in_changes_between_members_as_percent_of_their_mean_size": 12.9}, "ωB97M-V against r²SCAN+rVV10": {"on_each_member's_sign": {"agree": 2, "disagree": 0}, "on_each_pair's_order": {"agree": 1, "disagree": 0}, "mean_difference": -0.2, "mean_absolute_difference_as_percent_of_the_mean_size": 8.2, "mean_absolute_difference_in_changes_between_members_as_percent_of_their_mean_size": 5.9}, "RPBE against r²SCAN+rVV10": {"on_each_member's_sign": {"agree": 2, "disagree": 0}, "on_each_pair's_order": {"agree": 0, "disagree": 0, "too_close_to_tell": 1}, "mean_difference": 1.77, "mean_absolute_difference_as_percent_of_the_mean_size": 72.4, "mean_absolute_difference_in_changes_between_members_as_percent_of_their_mean_size": 99.0}}}]}